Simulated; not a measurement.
{"formula": "Ra2(NO3)(OH)3", "space_group": "P-62m", "property": "refractive index and optical absorption", "method": {"name": "r²SCAN by independent particles, moved to HSE06's gap, without excitons, local fields, phonons or spin–orbit coupling", "program": "dft", "known_error": "In our tests on 54 crystals with direct gaps over 1.2 eV, it missed the refractive index measured below the gap by 3% on average, while Abbe numbers were about a quarter too high, and absorption near the edge was often only half the measured."}, "notes": ["The remaining notes are on the crystal's structure and ground state.", "Nearly all the compounds of Ra from which the hull is built are copies of like elements' compounds, so a missing competing phase is likelier than usual.", "The gap in r²SCAN is typically 20 to 30% too narrow, by our tests.", "With spin–orbit coupling a gap in r²SCAN is usually too narrow, so it needn't be nearer the real one than the gap without."], "caution": "Some of these results are doubtful; see the notes after them.", "structure": {"cell": {"a": 7.114, "c": 3.939}, "sites": [["Ra", "2c", "1/3", "2/3", 0], ["N", "1a", 0, 0, 0], ["H", "3g", 0.3088, 0, 0.5], ["O", "3f", 0.8238, 0, 0], ["O", "3g", 0.4445, 0, 0.5]], "relaxed_in": "r²SCAN", "starting_structure": "a guess, made by putting other elements into another crystal's structure, with its cell estimated from like compounds, by learned potentials and a fit to DFT's volumes"}, "values": {"refractive_index_at_long_wavelengths": 1.66, "electronic_permittivity": 2.75, "refractive_index_at_589_nm": 1.68, "refractive_index_at_589_nm_by_polarisation": {"across c": 1.71, "along c": 1.61}, "birefringence_at_long_wavelengths": 0.089, "birefringence_at_589_nm": 0.095, "abbe_number": 51, "onset_of_direct_absorption_at_1_per_μm_eV": 4.88, "onset_above_band_gap_eV": 0.56, "onset_of_direct_absorption_at_10_per_μm_eV": 6.81, "direct_absorption_at_589_nm_per_μm": 0, "efficiency_of_an_ideal_solar_cell_0.5_μm_thick_by_direct_absorption_percent": 0.0}, "ground_state": {"method": "r²SCAN", "program": "dft", "energy_above_hull_meV_per_atom": 0, "magnetic_order": "none"}, "notes_on_the_results": {"notes": ["Every transition is moved up by 1.31 eV, which makes the least direct gap 4.32 eV, as in HSE06. That is also its band gap.", "The transition across r²SCAN's least direct gap, at A, is forbidden or nearly so: its Kane energy 2|p|²/m is under 0.01 eV. The first transition at that point whose mean Kane energy is 1 eV or more lies 2.49 eV higher.", "Direct absorption that is under 1 per μm, but can still matter in a thick piece, begins at the least direct gap of 4.32 eV.", "Some polarisation reaches 1 per μm at 4.85 eV, and at 4.96 eV all of them do, a spread of 0.11 eV. By axis, it is first reached at 4.96 eV across c and 4.85 eV along c.", "Up to 11 eV, the mean ε₂, smoothed by 0.1 eV, has peaks of 0.18 at 5.1 eV, 7.1 at 7.0 eV and 2.8 at 9.3 eV.", "Spin–orbit coupling, which is left out, narrows the least direct gap by 0.17 eV, and may move the onsets by as much.", "The onsets share the error of HSE06's gap. In our tests on crystals other than halides to which it gave 4 to 6 eV, HSE06 missed 14 measured band gaps by 0.4 eV on average, nearly always too narrow, and 28 edges of absorption by as much, either way."]}, "run_times": {"this_property": ["HSE06 single point with band energies (12 atoms, 45 k-points, bands at 5 k-points): 17 s on 16 vCPUs (Intel Xeon).", "r²SCAN single point with independent-particle optics, 2 runs (12 atoms, 112 k-points): 24 s (1 k-point for the optics, 30 empty bands) and 4.5 min (48 empty bands, k·p interpolation between the k-points) on 4 vCPUs (Intel Xeon).", "Together these used 24 vCPU-minutes."]}}